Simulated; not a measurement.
{"formula": "MgZrTi", "space_group": "Cmcm", "property": "Bader charges", "method": {"name": "r²SCAN, with Bader's analysis of an all-electron density by linearised augmented plane waves (LAPW), on the structure that was relaxed by PAW", "program": "The DFT code, after a first analysis in the DFT code", "known_error": "LAPW is used since a first analysis by PAW showed a very flat density between the atoms. There a small change of the density can create, remove or multiply the electrons outside the atoms, and the DFT code warns that even a small error or strain can change an atom's charge by over 1 e. We give no figure for LAPW's own error, and these values are for one functional, one volume and one k-mesh, and for its default basis. A larger basis can still change or remove a faint maximum."}, "notes": ["A Bader charge is not an oxidation state: in a salt it's usually smaller, and in an alloy it also counts how the atoms share the space.", "Our own script averages the atoms' charges, and gives any maximum of the density on a bond between two like atoms of a non-metal or metalloid to those atoms.", "Electrons between the atoms, as in an electride, count as an atom's unless the density has a maximum there."], "caution": "The crystal's structure or ground state is in some doubt; see the notes after the results.", "values": {"mean_charges_e": {"Mg": 1.09, "Zr": -0.86, "Ti": -0.11}, "mean_basin_volumes_Å3": {"Mg": 10.5, "Zr": 31.7, "Ti": 20.8}, "electrons_outside_the_atoms_per_formula_unit": 0.12}, "structure": {"cell": {"a": 4.137, "b": 14.465, "c": 4.25}, "sites": [["Mg", "4c", 0, 0.2492, 0.25], ["Zr", "4c", 0, 0.9241, 0.25], ["Ti", "4c", 0, 0.5715, 0.25]], "relaxed_in": "r²SCAN", "starting_structure": "a calculated one from the Alexandria database"}, "ground_state": {"method": "r²SCAN", "program": "dft", "energy_above_hull_meV_per_atom": 53, "magnetic_order": "antiferromagnetic"}, "notes_on_the_results": {"notes": ["The density has maxima away from the nuclei, whose 0.12 electrons per formula unit belong to no atom.", "Those maxima are faint: on the way to a nearby nucleus the density falls by at most 0.052%. The charges of a formula unit's atoms add up to the electrons outside the atoms, and so depend on them too.", "No other run in this record confirms LAPW's figures.", "The LAPW run was spin-polarised, and its cell of 12 atoms ended with an absolute magnetisation of 4.33 μB, for the first analysis's 4.23.", "The remaining notes are on the crystal's structure and ground state.", "Only some starts reach its moments, and DFT often gives such a metal moments that the real one lacks, so this one's may not be real."]}, "run_times": {"this_property": ["r²SCAN single point with Bader charges (12 atoms, 336 k-points, spin-polarised): 93 s on 16 vCPUs (Intel Xeon).", "r²SCAN all-electron LAPW single point with Bader charges (12 atoms, 336 k-points, spin-polarised): 5.9 min on 4 vCPUs (Intel Xeon).", "Together these used 48 vCPU-minutes."]}}